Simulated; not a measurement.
{"property": "how strain changes a hop's barrier", "host": "polar orthorhombic HfO2", "formula": "HfO2", "defect": "Si on a site of Hf paired with a vacancy of Hf", "symbol": "Si_Hf–v_Hf", "method": "Plane-wave PAW DFT, in a supercell of 144 sites with one k-point away from Γ, Gaussian smearing of 0.01 eV and no symmetry, at 0 K and without vibrations, dispersion or spin–orbit coupling. The starts are the lowest form and the highest saddle of the lowest path for long-range travel that a search with elastic bands had found in r²SCAN, without strain and with an older build. That path keeps the vacancy within 5.1 Å of the guest. r²SCAN relaxed the atoms to 0.005 eV/Å without strain, and to 0.01 at each strain of the series. The saddle, to twice those forces, came from a minimum-mode search that tested its curvature and order once but not its ends, and was mostly followed by relaxations across that mode and our own Newton steps along it. HSE06 and PBEsol each moved the atoms again, without strain. Each method has its own lattice and elastic constants, and its cutoff's middle is 570 eV in r²SCAN, 510 eV in HSE06 and 510 eV in PBEsol. Each relaxed cell was searched for lower electronic states. A strained one starts from the unstrained structure and magnetic order, so another form may come lower under strain. Dipoles come from the stress less the perfect supercell's, averaged over the defect's own symmetry. Charged formation energies have Kumagai and Oba's correction, with r²SCAN's static permittivity and its slope in the strain. Their dipoles take the band edge's own slope, in place of the program's estimated offset. A barrier is a plain difference of energies.", "known_error": "This kind missed its check against measurements. The main methods missed five measured migration volumes, all small, by 93% of their mean size on average. Only one was in a host with a gap, germanium, where r²SCAN has the right sign but over twice the size. No saddle's anisotropy was checked. A migration volume can depend on the supercell's size, mostly in oxides and Ge. In r²SCAN a larger supercell changed 13 of 77 migration volumes by over 10% and 0.5 Å³, with a median of 19% among those. Ten of them were among the 32 in oxides, and two among the five in Ge.", "definitions": "Strain and stress are positive in tension. The conventional cell's a lies along x and its b in the plane of x and y, and tensors are listed as xx, yy, zz, yz, xz and xy. The elastic dipole is minus the formation energy's slope in the strain, with the atoms' chemical potentials fixed. The relaxation volume is that energy's slope in the pressure, where 1 Å³ is 6.24 meV/GPa. It's the crystal's change of volume at a fixed number of sites. An atom's listed neighbours are only its nearest, and may leave out bonds that are over about a tenth longer. So these volumes and the series leave out the new site that a vacancy's atom may take elsewhere, which its formation volume and enthalpy would include. A charged defect's values depend on where its electrons go, and have the Fermi level tied to the valence band's top unless they name the conduction band. Where a strain splits either edge, dipoles and slopes take its mean. The barrier is the saddle's energy over the lowest form's, which needn't lie beside it, and leaves out the defect's formation. The migration dipole is the saddle's less the mean over the lowest form's orientations, and a positive migration volume means that pressure raises the barrier. Under biaxial strain the crystal is a film on the named plane with a free face, and under uniaxial stress a bar along the named direction with free sides, both by linear elasticity.", "notes": ["Another path's top lay within 0.15 eV of this saddle, and could come lower under strain.", "This charge needn't be the stable one at a given Fermi level.", "The series changes the barrier by more than the margin at which the search met another saddle on this path and another form. No such rival was strained, so at the larger strains this needn't be the barrier to travel.", "Without strain, one such path runs only along one line, or any equivalent one, and the search found none as low that spreads further.", "In r²SCAN the correction for the charge's images gives +3 Å³ of the relaxation volume of the saddle, which is less sure for that.", "At a volume change of -1.5% in r²SCAN, the saddle may have changed its form, as an atom moved 0.26 Å and its energy is 30 meV lower than the stresses account for.", "At a biaxial strain of -1% in r²SCAN, the saddle may have changed its form, as an atom moved 0.26 Å and its energy is 35 meV lower than the stresses account for.", "At a biaxial strain of +2% in r²SCAN, the saddle may have changed its form, as an atom moved 0.38 Å and its energy is 24 meV lower than the stresses account for.", "At a uniaxial strain of -1% in r²SCAN, the saddle may have changed its form, as an atom moved 0.26 Å and its energy is 35 meV lower than the stresses account for."], "host_crystal": {"space_group": "Pca2_1", "a_b_c_Å": {"r²SCAN": [5.246, 5.03, 5.059], "HSE06": [5.245, 5.034, 5.061], "PBEsol": [5.228, 5.018, 5.042]}, "volume_per_atom_Å3": {"r²SCAN": 11.12, "HSE06": 11.14, "PBEsol": 11.02}, "bulk_modulus_GPa": {"r²SCAN": 223, "HSE06": 222, "PBEsol": 222}, "elastic_constants_in_r²SCAN_GPa": {"C11": 391, "C12": 149, "C13": 112, "C22": 419, "C23": 134, "C33": 411, "C44": 98, "C55": 94, "C66": 138}, "band_gap_eV": {"r²SCAN": 4.94, "HSE06": 6.09, "PBEsol": 4.34}, "gap_under_pressure_meV_per_GPa": {"r²SCAN": 11.1, "HSE06": 8.8, "PBEsol": 11.4}}, "lowest_form": {"charge": -4, "net_spin_μB": 0, "structure_in_r²SCAN": {"point_group_within_0.1_Å": "1", "in_words": "One Si lies between the sites, with 4 O at 1.58 to 1.69 Å. A site of Hf, which in the perfect crystal has 7 neighbours at a mean 2.15 Å, is empty, with 1 O at 2.07 Å and 6 O at 2.22 to 2.48 Å from its middle. A site of Hf, which in the perfect crystal has 7 neighbours at a mean 2.15 Å, is empty, with 2 O at 1.88 to 1.96 Å, 1 O at 2.15 Å and 4 O at 2.31 to 2.47 Å from its middle. The host's other largest moves are O by 0.38 Å.", "nearest_atoms_Å": ["Si -0.39 -0.36 -0.20", "O 0.91 -0.23 0.69", "O -0.48 0.44 -1.62", "O -1.70 0.39 0.54", "O -0.98 -1.93 0.02", "O 1.54 2.55 2.67", "O 2.21 -0.06 -2.02", "O 1.58 -2.69 -2.52", "O -1.27 3.00 2.71", "O 1.67 -2.68 0.20", "O -1.22 3.05 -0.03", "O -1.34 -2.29 -2.55", "O -0.53 0.54 3.57", "O 1.73 2.66 -0.02"]}, "Bader_charges_and_volumes_in_r²SCAN": "Si +3.30 e and 3.0 Å³; the perfect host's Hf +2.74 e and 9.8 Å³; the perfect host's O -1.37 e and 11.8 Å³", "elastic_dipole_eV": {"r²SCAN": [12.9, 17.5, 21.8, 2.3, -1.6, -2.7], "HSE06": [13.1, 19.2, 22.7, 2.7, -1.8, -2.5], "PBEsol": [13.6, 17.5, 22.1, 2.0, -1.5, -2.9]}, "relaxation_volume_Å3": {"r²SCAN": 12.5, "HSE06": 13.1, "PBEsol": 12.9}, "relaxation_volume_with_the_Fermi_level_at_the_conduction_band_Å3": {"r²SCAN": 5.4, "HSE06": 7.5, "PBEsol": 5.6}}, "saddle": {"charge": -4, "net_spin_μB": 0, "structure_in_r²SCAN": {"point_group_within_0.1_Å": "1", "in_words": "One Si has 4 O at 1.68 to 1.71 Å, and lies 0.19 Å from a site of Hf, which in the perfect crystal has 7 neighbours at a mean 2.15 Å. One O lies between the sites, with 1 Si at 1.70 Å and 1 Hf at 2.03 Å. One Hf lies between the sites, with 4 O at 1.97 to 2.09 Å. A site of Hf, which in the perfect crystal has 7 neighbours at a mean 2.15 Å, is empty, with 3 O at 2.09 to 2.13 Å and 3 O at 2.36 to 2.46 Å from its middle. A site of O, which in the perfect crystal has 3 neighbours at a mean 2.10 Å, is empty, with 1 Si at 2.18 Å from its middle. A site of Hf, which in the perfect crystal has 7 neighbours at a mean 2.15 Å, is empty, with 2 O at 2.05 to 2.10 Å, 3 O at 2.26 to 2.34 Å and 1 O at 2.56 Å from its middle. The host's other largest moves are O by 0.91 Å, O by 0.51 Å, O by 0.45 Å and O by 0.42 Å.", "nearest_atoms_Å": ["O -0.34 -0.29 0.96", "Hf 0.65 0.69 -0.51", "Si -1.80 -1.06 0.58", "O -1.02 -2.22 -0.36", "O -2.57 0.31 -0.02", "O -2.81 -1.85 1.71", "O 2.54 0.67 0.05", "O 1.40 0.87 -2.37", "O -0.59 2.37 -0.58", "O 1.92 -1.90 -0.48", "O -1.12 0.07 -2.44", "O -0.65 2.62 2.09", "O 2.05 3.10 -0.64", "O 2.15 3.13 2.08", "O -0.69 -2.53 -3.09", "O 2.25 -2.06 -3.13", "O 1.36 0.74 3.07", "O -1.35 -0.19 3.44", "O 0.18 -0.15 5.46"]}, "Bader_charges_and_volumes_in_r²SCAN": "Si +3.28 e and 3.0 Å³; O -1.52 e and 13.3 Å³; Hf +2.67 e and 11.6 Å³", "elastic_dipole_eV": {"r²SCAN": [4.8, -0.7, 14.2, 3.8, 1.2, 3.2], "HSE06": [6.1, 1.8, 15.5, 3.9, 1.2, 2.6], "PBEsol": [0.5, -0.9, 12.1, 2.9, 1.0, 1.1]}, "relaxation_volume_Å3": {"r²SCAN": 4.7, "HSE06": 5.9, "PBEsol": 3.1}, "relaxation_volume_with_the_Fermi_level_at_the_conduction_band_Å3": {"r²SCAN": -2.4, "HSE06": 0.3, "PBEsol": -4.2}}, "hop": {"largest_moves_between_its_ends": "Hf by (0.5, 2.6, 2.5) Å, O by (0.2, 0.4, 0.9) Å and O by (-0.5, 0.7, 0.4) Å", "barrier_eV": {"r²SCAN": 3.53, "HSE06": 3.66, "PBEsol": 3.12}, "migration_dipole_eV": {"r²SCAN": [-8.0, -18.1, -7.5, 3.8, 1.2, 3.2], "HSE06": [-6.9, -17.3, -7.1, 3.9, 1.2, 2.6], "PBEsol": [-13.0, -18.3, -9.9, 2.9, 1.0, 1.1]}, "migration_volume_Å3": {"r²SCAN": -7.7, "HSE06": -7.2, "PBEsol": -9.7}, "slopes_of_the_barrier": {"meV_per_%_of_biaxial_strain": {"(0 0 1)": {"r²SCAN": 215, "HSE06": 200, "PBEsol": 249}}, "meV_per_%_of_strain_under_uniaxial_stress": {"[1 0 0]": {"r²SCAN": 12, "HSE06": 7, "PBEsol": 51}}}, "classical_rates_with_an_assumed_prefactor_of_1e13_per_s": {"at_400_°C": {"log10_of_hops_per_s": {"r²SCAN": -13.4, "HSE06": -14.4, "PBEsol": -10.4}, "factor_at_1_GPa_of_pressure": {"r²SCAN": 2.3, "HSE06": 2.2, "PBEsol": 2.8}, "range_of_the_methods_in_decades": 4.1}}}, "agreement_of_the_methods": "Each of the defect's volumes and slopes has 3 methods. Of the 7 that aren't close to zero, they differ on the sign of 1 (the volume of the saddle at the conduction band), and their range is a median 28% of the largest size.", "series_in_r²SCAN": {"hydrostatic_pressure": {"volume_change_%": [-1.5, 0.0, 1.5], "pressure_GPa": [3.49, 0.0, -3.19], "lowest_form": {"mean_distance_from_Si_to_its_4_nearest_O_Å": [1.643, 1.646, 1.648], "mean_distance_from_an_empty_site_of_Hf_to_its_neighbours_Å": [2.255, 2.275, 2.296]}, "saddle": {"mean_distance_from_Si_to_its_4_nearest_O_Å": [1.732, 1.692, 1.689], "mean_distance_from_an_empty_site_of_Hf_to_its_neighbours_less_any_that_has_left_its_site_Å": [2.24, 2.261, 2.283]}, "barrier_eV": [3.306, 3.529, 3.67]}, "biaxial_strain_on_(0 0 1)": {"strain_%": [-2.0, -1.0, 0.0, 1.0, 2.0], "stress_GPa": [-10.48, -5.03, 0.0, 4.53, 8.4], "volume_change_per_unit_strain": 1.4, "lowest_form": {"mean_distance_from_Si_to_its_4_nearest_O_Å": [1.639, 1.642, 1.646, 1.649, 1.652], "mean_distance_from_an_empty_site_of_Hf_to_its_neighbours_Å": [2.239, 2.256, 2.275, 2.295, 2.316]}, "saddle": {"mean_distance_from_Si_to_its_4_nearest_O_Å": [1.729, 1.731, 1.692, 1.688, 1.681], "mean_distance_from_an_empty_site_of_Hf_to_its_neighbours_less_any_that_has_left_its_site_Å": [2.224, 2.243, 2.261, 2.28, 2.294]}, "barrier_eV": [2.918, 3.236, 3.529, 3.705, 3.829]}, "uniaxial_stress_along_[1 0 0]": {"strain_%": [-1.0, 0.0, 1.0], "stress_GPa": [-3.38, 0.0, 3.15], "volume_change_per_unit_strain": 0.52, "lowest_form": {"mean_distance_from_Si_to_its_4_nearest_O_Å": [1.645, 1.646, 1.647], "mean_distance_from_an_empty_site_of_Hf_to_its_neighbours_Å": [2.267, 2.275, 2.283]}, "saddle": {"mean_distance_from_Si_to_its_4_nearest_O_Å": [1.737, 1.692, 1.687], "mean_distance_from_an_empty_site_of_Hf_to_its_neighbours_less_any_that_has_left_its_site_Å": [2.255, 2.261, 2.268]}, "barrier_eV": [3.456, 3.529, 3.535]}}, "run_times": ["r²SCAN relaxation and search for lower states of the perfect supercell, in the DFT code (144 atoms): 171 s on 16 vCPUs (AMD EPYC).", "r²SCAN relaxation and search for lower states, in the DFT code (143 atoms): 229 s on 16 vCPUs (AMD EPYC).", "r²SCAN relaxations and searches for lower states under strain of the perfect supercell, in the DFT code, 3 runs (144 atoms): 252 to 462 s each on 16 vCPUs (AMD EPYC).", "r²SCAN relaxations and searches for lower states under strain, in the DFT code (143 atoms): 1,754 s on 16 vCPUs (AMD EPYC).", "r²SCAN saddle search and search for lower states, in the DFT code (143 atoms): 713 s on 16 vCPUs (AMD EPYC).", "r²SCAN saddle searches and searches for lower states under strain, in the DFT code (143 atoms): 4,241 s on 16 vCPUs (AMD EPYC).", "HSE06 relaxation and search for lower states of the perfect supercell, in the DFT code (144 atoms): 43 s on one H200.", "HSE06 relaxation and search for lower states, in the DFT code (143 atoms): 47 s on one H200.", "HSE06 saddle search and search for lower states, in the DFT code (143 atoms): 51 s on one H200.", "PBEsol relaxation and search for lower states of the perfect supercell, in the DFT code (144 atoms): 105 s on 8 vCPUs (AMD EPYC).", "PBEsol relaxation and search for lower states, in the DFT code (143 atoms): 239 s on 8 vCPUs (AMD EPYC).", "PBEsol saddle search and search for lower states, in the DFT code (143 atoms): 725 s on 8 vCPUs (AMD EPYC)."]}